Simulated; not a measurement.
{"property": "hyperfine couplings of a paramagnetic defect, as ESR and ENDOR would see them", "host": "zinc-blende GaP", "formula": "GaP", "defect": "Si on a site of P", "symbol": "Si_P", "charge": 0, "spin_S": "1/2", "method": "Every coupling is calculated by DFT, and not measured, in the plane-wave PAW program VASP 6.6.1 (a patched build), with the tensors as in Szász, Hornos, Marsman and Gali (Phys. Rev. B 88, 075202). Each is under its method's name: the screened hybrid HSE06; DD-PBE0, an unscreened hybrid with a share of 1/ε∞ = 0.107 of exact exchange (with ε∞ from r²SCAN in our DFT code); the meta-GGA r²SCAN; or the GGA PBEsol. With less exact exchange a trapped carrier tends to spread further. The cell has 216 sites, on r²SCAN's lattice from our DFT code, with one mean-value k-point, a cutoff of 280 eV and the PAW files Ga_GW, P_GW and Si_GW. The starting structure and the spin came from an earlier search over sites, shapes and spins, in r²SCAN and HSE06 in our DFT code. HSE06 relaxed it at that spin, aiming at forces under 0.05 eV/Å. Each method was then made self-consistent at that one structure and spin, from HSE06's orbitals. To show the one k-point's error, which is probably smaller in the hybrids, PBEsol was also run on a 2×2×2 Monkhorst–Pack mesh. It leaves out the frozen core's polarisation at Ga, P and Si. No quadrupole coupling is given for Ga, as the field gradient there depends too much on the PAW file or on spin–orbit coupling. The calculation is scalar-relativistic, with no spin–orbit coupling, and so has no g shift and no orbital term. It has no vibrations either. Nuclear spins, moments and abundances are from EasySpin's table, after Stone (IAEA INDC(NDS)-0658 and 0650).", "lab_check": "For nuclei other than transition-metal guests' own, the method passed its check against 73 measured couplings of 45 centres: HSE06's median error in a coupling's size was 7%, with 65 within 30%. DD-PBE0's was 7%, r²SCAN's 10% and PBEsol's 19%. HSE06's median error in 16 measured quadrupole couplings' sizes was 8%, and 58 of 71 centres had the point group of their source's model. Signs weren't checked, and many of the measured values were read from abstracts or from others' tables. Another 8 measured centres have no finished calculation.", "known_error": "In tests in HSE06 on a few centres, the largest coupling of the atom with the most spin changed by up to 7% in a cell twice as large (5 centres, in SiC, AlN, Si₃N₄ and HfO₂), by up to 3% with a higher cutoff and finer grids (9 centres), and by under 1% when relaxed further (10). In the first two of those tests, weaker couplings changed by up to 11% and 6%. All of those were at the Γ point. For five more centres in smaller cells of InGaZnO₄, In₂O₃ and ZnO, three of them at a mean-value point, the higher cutoff and finer grids changed none by over 4%. In narrower gaps the spin reaches further, and the errors are larger: for Se⁺ in Si, in PBEsol, 512 sites on a mesh changed the nearest Si's coupling by about 20%, and a weaker one by over a factor of two. Each PAW file was tested on a few small radicals or free ions, against all-electron X2C in PySCF in the same functional, with the coupling's operator by our own code. Each isotope below has VASP's error in a for the worst test with s-like spin, and for the worst with pure p or d spin, whose a comes from polarisation alone, where there was such a test. Those errors are percentages of the all-electron HSE06 value, and a positive one lies on the side away from zero. With p or d spin, much of r²SCAN's and PBEsol's difference from HSE06 in a is this error in the core's treatment, so b and the atoms' spins compare the functionals more fairly. The field gradients weren't tested in that way. Quadrupole couplings of B, Zn, Ga, Ge and In may be somewhat off. Searching 61 defects again, with three times the random moves, found a lower state at 7 of their 183 stable charges (4%).", "definitions": "Couplings are for H = S·A·I, with the state's whole spin S, and include the sign of the isotope's magnetic moment. The isotropic part a is the contact term. The axial part b is half of the dipolar principal value of largest size, so an axial tensor has a + 2b along its axis and a − b across it. At g = 2, 28.0 MHz splits a line by 1 mT. Vzz is the electric field gradient's principal value of largest size, and η is |Vxx − Vyy|/|Vzz|. In the methods other than HSE06, b and Vzz are from the principal values whose axes lie nearest to HSE06's. An atom's spin is the net spin, in electrons, of all the space that is nearer to it than to any other atom, so a vacancy's is shared among its neighbours. The parts by angular momentum are those within its PAW sphere, which misses much of a diffuse orbital and can take in some of a neighbour's. Places are in Å from the defect's middle. They and the axes are in the Cartesian frame of the primitive cell below. A small v is a vacancy.", "notes": ["In HSE06 15% of the net spin lies on the half of the cell's atoms that are furthest from the defect and from its main spins, so its couplings probably depend on the cell's size.", "In PBEsol on the mesh a level is partly filled, or a filled one lies above an empty one, so there the state isn't a gapped ground state at this spin.", "In PBEsol the largest coupling of the atom with the most spin differs between the one k-point and the mesh by 26% of the larger, so the other methods' values may be rough too."], "structure_in_HSE06": {"in_words": "One Si lies on a 4-fold site of P, with 4 Ga at 2.36 to 2.45 Å.", "atoms_as_element_x_y_z_spin": ["Si 0.00 0.00 0.00 0.22", "Ga 1.40 -1.34 1.34 0.00", "Ga -1.33 1.43 1.33 0.02", "Ga -1.33 -1.33 -1.44 0.02", "Ga 1.39 1.42 -1.44 0.10"]}, "spin_on_all_atoms_by_element": {"HSE06": {"Ga": 0.21, "P": 0.57, "Si": 0.22}, "DD-PBE0": {"Ga": 0.2, "P": 0.63, "Si": 0.17}, "r²SCAN": {"Ga": 0.18, "P": 0.66, "Si": 0.17}, "PBEsol": {"Ga": 0.2, "P": 0.68, "Si": 0.13}, "PBEsol on the mesh": {"Ga": 0.2, "P": 0.69, "Si": 0.12}}, "isotopes": {"²⁹Si": {"I": "1/2", "γ/2π_MHz/T": -8.465, "natural_abundance_percent": 4.6832, "tests_on_radicals": {"with s-like spin": {"all_electron_a_in_HSE06_MHz": -416, "VASP's_error_percent": {"HSE06": 1, "r²SCAN": -5, "PBEsol": 2}}, "with pure p spin": {"all_electron_a_in_HSE06_MHz": -145, "VASP's_error_percent": {"HSE06": 3, "r²SCAN": -15, "PBEsol": 8}}, "VASP's_error_in_b_in_HSE06_percent": -1}}, "⁶⁹Ga": {"I": "3/2", "γ/2π_MHz/T": 10.248, "Q_barn": 0.171, "natural_abundance_percent": 60.108, "tests_on_radicals": {"with s-like spin": {"all_electron_a_in_HSE06_MHz": 1783, "VASP's_error_percent": {"HSE06": 1, "r²SCAN": -4, "PBEsol": 1}}, "with pure p spin": {"all_electron_a_in_HSE06_MHz": -310, "VASP's_error_percent": {"HSE06": 6, "r²SCAN": 39, "PBEsol": 2}}, "VASP's_error_in_b_in_HSE06_percent": 3}}, "³¹P": {"I": "1/2", "γ/2π_MHz/T": 17.251, "natural_abundance_percent": 100.0, "tests_on_radicals": {"with s-like spin": {"all_electron_a_in_HSE06_MHz": 1159, "VASP's_error_percent": {"HSE06": 2, "r²SCAN": -4, "PBEsol": 3}}, "with pure p spin": {"all_electron_a_in_HSE06_MHz": 131, "VASP's_error_percent": {"HSE06": 14, "r²SCAN": -21, "PBEsol": 31}}, "VASP's_error_in_b_in_HSE06_percent": -1}}}, "about_the_shells": "No symmetry was imposed on the runs. The approximate point group has those of the crystal's operations that keep the nearby atoms within 0.07 Å (0.2 Å in a flexible network, if its bonds match), and the main spins and their couplings within 15%, in HSE06 or on a mesh if one was run. Spins and tensors are averaged over it, since the supercell and its k-point often have less symmetry than the defect. Where they split like nuclei by more than that, the group found is too low. A shell is the nuclei of one element that lie about as far from the defect's middle and whose principal values match within about 5% of the largest, by symmetry or by chance. Its values are their mean, and its place, neighbours and axis are those of one of them. Only the defect's own atoms, those with the most spin and the most strongly coupled are given, and none that lies nearly as close to the defect's image in the next cell. The values are for one frozen structure, whose spin can be gathered on fewer atoms than ESR finds. A real centre that hops or tunnels between like distortions shows their average, and one on another of the host's sites may differ.", "approximate_point_group": "Cs", "shells": [{"nucleus": "²⁹Si", "count": 1, "role": "the defect's own and the one with the most spin in HSE06", "place_Å": "0.00 0.00 0.00", "neighbours": "4 Ga at 2.36 to 2.45 Å", "spin_on_each_atom": {"HSE06": 0.218, "DD-PBE0": 0.173, "r²SCAN": 0.166, "PBEsol": 0.126, "PBEsol on the mesh": 0.119}, "spin_in_its_sphere_in_HSE06": {"s": 0.002, "p": 0.092, "d": 0.003}, "isotropic_a_MHz": {"HSE06": -1.08, "DD-PBE0": -3.4, "r²SCAN": -16.1}, "axial_b_MHz": {"HSE06": -29.9, "DD-PBE0": -23.7, "r²SCAN": -22.8, "PBEsol": -17.0}, "principal_values_in_HSE06_MHz": [-60.9, 29.0, 28.6], "axis_of_b_in_HSE06": "0.75 0.46 -0.46"}, {"nucleus": "⁶⁹Ga", "count": 1, "place_Å": "1.39 1.42 -1.44", "from_the_nearest_atom_with_the_most_spin_Å": 2.45, "neighbours": "3 P at 2.34 to 2.36 Å and 1 Si at 2.45 Å", "spin_on_each_atom": {"HSE06": 0.104, "DD-PBE0": 0.08, "r²SCAN": 0.076, "PBEsol": 0.059, "PBEsol on the mesh": 0.049}, "spin_in_its_sphere_in_HSE06": {"s": 0.004, "p": 0.093, "d": 0.016}, "isotropic_a_MHz": {"DD-PBE0": 26.6, "r²SCAN": 24.2, "PBEsol": 41.8, "PBEsol on the mesh": 30.9}, "axial_b_MHz": {"HSE06": 40.4, "DD-PBE0": 30.5, "r²SCAN": 29.5, "PBEsol": 21.5, "PBEsol on the mesh": 17.4}, "principal_values_in_HSE06_MHz": [105, -17.2, -15.8], "axis_of_b_in_HSE06": "0.61 0.56 -0.56"}, {"nucleus": "³¹P", "count": 2, "place_Å": "-2.71 0.04 2.70", "from_the_nearest_atom_with_the_most_spin_Å": 3.82, "neighbours": "4 Ga at 2.36 to 2.39 Å", "spin_on_each_atom": {"HSE06": 0.052, "DD-PBE0": 0.047, "r²SCAN": 0.047, "PBEsol": 0.039, "PBEsol on the mesh": 0.032}, "spin_in_its_sphere_in_HSE06": {"s": 0.002, "p": 0.033}, "isotropic_a_MHz": {"HSE06": 25.6, "DD-PBE0": 19.2, "r²SCAN": 31.7, "PBEsol": 17.8, "PBEsol on the mesh": 14.0}, "axial_b_MHz": {"HSE06": 21.5, "DD-PBE0": 19.5, "r²SCAN": 18.9, "PBEsol": 16.1, "PBEsol on the mesh": 11.2}, "principal_values_in_HSE06_MHz": [68.6, 4.43, 3.65], "axis_of_b_in_HSE06": "0.72 0.36 -0.60"}, {"nucleus": "³¹P", "count": 2, "place_Å": "2.74 0.01 -2.75", "from_the_nearest_atom_with_the_most_spin_Å": 3.88, "neighbours": "4 Ga at 2.36 to 2.37 Å", "spin_on_each_atom": {"HSE06": 0.05, "DD-PBE0": 0.045, "r²SCAN": 0.043, "PBEsol": 0.037, "PBEsol on the mesh": 0.03}, "spin_in_its_sphere_in_HSE06": {"s": 0.001, "p": 0.032, "d": 0.001}, "isotropic_a_MHz": {"HSE06": 17.5, "DD-PBE0": 13.8, "r²SCAN": 26.7, "PBEsol": 14.3, "PBEsol on the mesh": 11.4}, "axial_b_MHz": {"HSE06": 21.3, "DD-PBE0": 18.8, "r²SCAN": 17.9, "PBEsol": 15.3, "PBEsol on the mesh": 10.8}, "principal_values_in_HSE06_MHz": [60.2, -4.82, -2.97], "axis_of_b_in_HSE06": "0.76 0.06 -0.65"}, {"nucleus": "⁶⁹Ga", "count": 1, "caution": "Some of these results are doubtful; see the notes after them.", "place_Å": "1.40 -1.34 1.34", "from_the_nearest_atom_with_the_most_spin_Å": 2.36, "neighbours": "1 Si at 2.36 Å and 3 P at 2.36 to 2.38 Å", "spin_on_each_atom": {"HSE06": 0.0, "DD-PBE0": 0.001, "r²SCAN": 0.0, "PBEsol": 0.002, "PBEsol on the mesh": 0.008}, "spin_in_its_sphere_in_HSE06": {"s": -0.003, "p": -0.004, "d": 0.006}, "isotropic_a_MHz": {"HSE06": -39.2, "DD-PBE0": -30.6, "r²SCAN": -27.2, "PBEsol": -21.2, "PBEsol on the mesh": -15.0}, "axial_b_MHz": {"HSE06": -0.72, "DD-PBE0": -0.76, "r²SCAN": -0.96, "PBEsol": -0.71, "PBEsol on the mesh": 1.68}, "principal_values_in_HSE06_MHz": [-40.6, -38.8, -38.2], "axis_of_b_in_HSE06": "0.87 -0.34 0.34", "notes_on_the_results": {"caution": ["Between the one k-point and the mesh, PBEsol differs by over a third in this shell's largest hyperfine coupling, so every method is rough there."]}}, {"nucleus": "³¹P", "count": 1, "place_Å": "0.03 -2.71 2.71", "from_the_nearest_atom_with_the_most_spin_Å": 3.84, "neighbours": "4 Ga at 2.35 to 2.38 Å", "spin_on_each_atom": {"HSE06": 0.028, "DD-PBE0": 0.026, "r²SCAN": 0.026, "PBEsol": 0.023, "PBEsol on the mesh": 0.025}, "spin_in_its_sphere_in_HSE06": {"s": 0.001, "p": 0.018}, "isotropic_a_MHz": {"HSE06": 12.4, "DD-PBE0": 8.97, "r²SCAN": 15.8, "PBEsol": 8.68, "PBEsol on the mesh": 9.29}, "axial_b_MHz": {"HSE06": 11.8, "DD-PBE0": 11.0, "r²SCAN": 10.7, "PBEsol": 9.48, "PBEsol on the mesh": 8.33}, "principal_values_in_HSE06_MHz": [36.1, 0.61, 0.51], "axis_of_b_in_HSE06": "0.62 0.56 -0.56"}, {"nucleus": "³¹P", "count": 1, "place_Å": "0.00 2.76 -2.77", "from_the_nearest_atom_with_the_most_spin_Å": 3.91, "neighbours": "4 Ga at 2.34 to 2.37 Å", "spin_on_each_atom": {"HSE06": 0.027, "DD-PBE0": 0.025, "r²SCAN": 0.024, "PBEsol": 0.021, "PBEsol on the mesh": 0.024}, "spin_in_its_sphere_in_HSE06": {"s": 0.001, "p": 0.017, "d": 0.001}, "isotropic_a_MHz": {"HSE06": 5.52, "DD-PBE0": 4.62, "r²SCAN": 12.3, "PBEsol": 6.09, "PBEsol on the mesh": 6.82}, "axial_b_MHz": {"HSE06": 12.4, "DD-PBE0": 11.0, "r²SCAN": 10.4, "PBEsol": 9.12, "PBEsol on the mesh": 8.29}, "principal_values_in_HSE06_MHz": [30.4, -8.02, -5.84], "axis_of_b_in_HSE06": "-0.31 -0.67 0.67"}, {"nucleus": "⁶⁹Ga", "count": 2, "place_Å": "-1.33 -1.33 -1.44", "from_the_nearest_atom_with_the_most_spin_Å": 2.37, "neighbours": "3 P at 2.35 to 2.39 Å and 1 Si at 2.37 Å", "spin_on_each_atom": {"HSE06": 0.017, "DD-PBE0": 0.015, "r²SCAN": 0.013, "PBEsol": 0.013, "PBEsol on the mesh": 0.014}, "spin_in_its_sphere_in_HSE06": {"s": -0.001, "p": 0.013, "d": 0.008}, "isotropic_a_MHz": {"HSE06": -20.0, "DD-PBE0": -14.4, "r²SCAN": -12.1, "PBEsol": -5.17, "PBEsol on the mesh": -4.76}, "axial_b_MHz": {"HSE06": 6.88, "DD-PBE0": 5.6, "r²SCAN": 5.34, "PBEsol": 4.27, "PBEsol on the mesh": 4.2}, "principal_values_in_HSE06_MHz": [-27.8, -26.0, -6.25], "axis_of_b_in_HSE06": "0.67 0.61 0.42"}], "agreement_between_methods": {"about": "Each is against HSE06. The overlap is 1 − Σ|s − s′|/Σ(|s| + |s′|) over all atoms, and is 1 where their spins are the same. The counts and the mean are over the shells above that have a principal value of 5 MHz or more in HSE06, and the mean is of the changes' sizes, in the principal value whose axis lies nearest to that of HSE06's largest.", "DD-PBE0": {"overlap_of_the_atoms'_spins": 0.9, "shells_with_the_same_sign_of_a": "8 of 8", "same_strongest_shell": true, "mean_change_in_the_largest_principal_value_percent": 17}, "r²SCAN": {"overlap_of_the_atoms'_spins": 0.88, "shells_with_the_same_sign_of_a": "8 of 8", "same_strongest_shell": true, "mean_change_in_the_largest_principal_value_percent": 13}, "PBEsol": {"overlap_of_the_atoms'_spins": 0.78, "shells_with_the_same_sign_of_a": "8 of 8", "same_strongest_shell": true, "mean_change_in_the_largest_principal_value_percent": 32}}, "host_crystal": {"space_group": "F-43m", "primitive_cell_Å": ["2.7260 -2.7260 0.0000", "-2.7260 0.0000 -2.7260", "2.7260 2.7260 0.0000"], "supercell_matrix": [[-3, -6, -3], [-3, 0, 3], [-3, 0, -3]], "nearest_image_Å": 16.4}, "run_times": ["a rough start in PBEsol or PBEsol+U, an HSE06 relaxation, and the couplings in HSE06 and then in the three other methods, and in PBEsol on a mesh, in VASP (216 atoms): 6,118 s on 32 vCPUs (AMD EPYC)."]}